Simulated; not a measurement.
{"formula": "Rb2PbP2S6", "space_group": "R-3m", "property": "band gap", "method": {"name": "HSE06, without phonons or spin–orbit coupling, but for the values that name the coupling", "program": "dft", "known_error": "In our tests on 56 compounds of Tl, Pb or Bi, HSE06 without spin–orbit coupling missed the measured gap by 0.5 eV on average, and was usually too wide."}, "notes": ["The change that spin–orbit coupling makes to the gap is from HSE06 made self-consistent with it.", "In our tests on 16 gaps under 4 eV, HSE06 with the coupling was 0.2 eV narrower than measured on average, and it can be 1 eV narrower in an ionic crystal.", "The remaining notes are on the crystal's structure and ground state.", "The ground state's two gaps alone don't show whether spin–orbit coupling has inverted the bands."], "values": {"band_gap_eV": 1.17, "gap_type": "direct", "valence_top_at": "Γ", "conduction_bottom_at": "Γ", "least_direct_gap_eV": 1.17, "band_gap_with_spin_orbit_eV": 0.85, "least_direct_gap_with_spin_orbit_eV": 0.85}, "structure": {"cell": {"a": 7.002, "c": 21.75}, "sites": [["Rb", "6c", 0, 0, 0.2257], ["Pb", "3a", 0, 0, 0], ["P", "6c", 0, 0, 0.4471], ["S", "18h", 0.1625, 0.8375, 0.5733]], "relaxed_in": "r²SCAN+rVV10", "starting_structure": "a calculated one from the Alexandria database"}, "ground_state": {"method": "r²SCAN+rVV10", "program": "dft", "energy_above_hull_meV_per_atom": 73, "band_gap_eV": 0.81, "band_gap_with_spin_orbit_eV": 0.53, "magnetic_order": "none"}, "run_times": {"this_property": ["HSE06 single point with band energies, 3 runs (11 atoms): from 20 s (25 k-points, bands at 3 k-points) to 41 s (50 k-points, bands at 2 k-points) on 16 vCPUs (Intel Xeon), summing to 82 s.", "HSE06+SOC single point (11 atoms, 50 k-points): 38 s on 16 vCPUs (AMD EPYC).", "Together these used 32 vCPU-minutes."]}}